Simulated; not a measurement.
{"formula": "RbLi6NbO6", "space_group": "R-3m", "property": "spin–orbit splittings at the band edges", "method": {"name": "r²SCAN with spin–orbit coupling", "program": "dft", "known_error": "In our tests on 11 semiconductors with no atom heavier than tellurium, r²SCAN's split-off energies were typically 5% under the measured ones (in Carrier and Wei, arXiv:cond-mat/0403409), while its gaps are usually too narrow, and its spin splittings have had only one test against measurement (Sakano et al., arXiv:1205.3005)."}, "notes": ["The bands, and so the gap, were made self-consistent with spin–orbit coupling, with no atom moved.", "The crystal has an inversion, which with time reversal keeps every level twofold, so no band's spins are split.", "Coordinates of k are in the reciprocal axes of the conventional cell.", "The remaining notes are on the crystal's structure and ground state.", "In a wide-gap oxide of Ti, V, Nb, Ta, Mo or W, the gap in r²SCAN is typically 0 to 15% below the measured edge of absorption, by our tests."], "values": {"r²SCAN_gap_without_the_coupling_eV": 4.22, "r²SCAN_gap_with_the_coupling_eV": 4.21, "valence_top_at": "Γ", "conduction_bottom_at": "zone-boundary point k = (0.5, 0.5, 0)", "valence_spin_splitting_meV": 0, "valence_spin_splitting_coefficient_α_eV_Å": 0, "conduction_spin_splitting_meV": 0, "conduction_spin_splitting_coefficient_α_eV_Å": 0}, "structure": {"cell": {"a": 8.239, "c": 7.247}, "sites": [["Rb", "3a", 0, 0, 0], ["Li", "18g", 0.3428, 0, 0.5], ["Nb", "3b", 0, 0, 0.5], ["O", "18h", 0.1186, 0.8814, 0.652]], "relaxed_in": "r²SCAN", "starting_structure": "a calculated one, made by putting other elements into a structure from the Materials Project or the Crystallography Open Database and relaxing it with the learned potential PET-OMat"}, "ground_state": {"method": "r²SCAN", "program": "dft", "energy_above_hull_meV_per_atom": 0, "magnetic_order": "none"}, "notes_on_the_results": {"notes": ["Without the coupling, neither edge is a threefold level that lies clear of the other bands, so no split-off energy is given."]}, "run_times": {"this_property": ["r²SCAN+SOC single point with band energies (14 atoms, 80 k-points, with a search for the band edges over many further k-points): 23 s on 16 vCPUs (Intel Xeon)."]}}